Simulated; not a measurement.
{"formula": "Tl2HgZnCl6", "space_group": "C2/m", "property": "band gap", "method": {"name": "HSE06, without phonons or spin–orbit coupling, but for the values that name the coupling", "program": "dft", "known_error": "In our tests on 150 semiconductors to which it gave 1 to 4 eV, HSE06 missed the measured gap by 0.3 eV on average, and was up to about 1 eV too narrow in ionic ones."}, "notes": ["HSE06's band edges were sought on its k-mesh, at points where the ground state's bands lie at or near their edges, and where its own levels pointed to a narrower gap. So a place that symmetry doesn't fix is usually taken from those bands, and is only rough.", "The change that spin–orbit coupling makes to the gap is from HSE06 made self-consistent with it.", "In our tests on five halides of Tl or Pb, HSE06's gap with the coupling was 0.4 to 1.0 eV narrower than the measured one.", "Coordinates of k are in the reciprocal axes of the conventional cell."], "values": {"band_gap_eV": 2.87, "gap_type": "indirect", "valence_top_at": "near k = (0.3, 0.38, −0.38)", "conduction_bottom_at": "Γ", "least_direct_gap_eV": 3.15, "least_direct_gap_at": "Γ", "band_gap_with_spin_orbit_eV": 2.86, "least_direct_gap_with_spin_orbit_eV": 3.14}, "structure": {"cell": {"a": 11.874, "b": 7.058, "c": 7.526, "beta": 125.02}, "sites": [["Tl", "4i", 0.2396, 0, 0.7264], ["Hg", "2a", 0, 0, 0], ["Zn", "2d", 0, 0.5, 0.5], ["Cl", "4i", 0.2445, 0, 0.1629], ["Cl", "8j", 0.0431, 0.2624, 0.3203]], "relaxed_in": "r²SCAN+rVV10", "starting_structure": "a calculated one from the Alexandria database"}, "ground_state": {"method": "r²SCAN+rVV10", "program": "dft", "energy_above_hull_meV_per_atom": 39, "band_gap_eV": 2.15, "band_gap_with_spin_orbit_eV": 2.14, "magnetic_order": "none"}, "notes_on_the_results": {"notes": ["The remaining notes are on the crystal's structure and ground state.", "The crystal's relaxation began in space group P-1 with 10 atoms in the primitive cell, and ended within 0.03 Å of the higher symmetry of space group C2/m."]}, "run_times": {"this_property": ["HSE06 single point with band energies, 2 runs (10 atoms): 10 s (3×3×3 k-mesh, bands at 1 k-point) and 22 s (48 k-points, bands at 6 k-points) on 16 vCPUs (Intel Xeon).", "HSE06+SOC single point with band energies (10 atoms, 3×3×3 k-mesh, bands at 1 k-point): 1.7 min on 16 vCPUs (Intel Xeon).", "Together these used 36 vCPU-minutes."]}}